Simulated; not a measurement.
{"formula": "C11H20Cl2GeN2", "space_group": "Cc", "property": "electric field gradients and quadrupole couplings", "method": {"name": "r²SCAN+rVV10", "program": "dft", "known_error": "In our tests on 74 crystals, 83 quadrupole couplings of various elements lay typically 10% from the measured ones, and within 25% four times in five, though small ones can be far off."}, "notes": ["The gradients are for atoms at rest. Vzz is the tensor's principal value of largest size. A coupling is the size of eQVzz/h, for the isotope's tabulated quadrupole moment Q (Stone, IAEA, INDC(NDS)-0833, 2021). A site's number counts its element's sites in the structure's order.", "Our tests had no ²H, and no ¹⁴N in a molecule. Where water or a CH₃, NH₃ or NH₄ group turns, a measured coupling is an average, and can be far smaller.", "The remaining notes are on the crystal's structure and ground state.", "In a crystal of molecules, the gap in r²SCAN+rVV10 was typically 35 to 45% narrower than by G₀W₀ in our tests."], "values": {"sites": {"N1": {"Vzz_1e21_V_per_m2": -4.46, "asymmetry": 0.2, "isotope": "14N", "quadrupole_coupling_size_MHz": 2.2, "highest_NQR_line_MHz": 1.76}, "N2": {"Vzz_1e21_V_per_m2": -4.47, "asymmetry": 0.07, "isotope": "14N", "quadrupole_coupling_size_MHz": 2.21, "highest_NQR_line_MHz": 1.69}, "H1": {"Vzz_1e21_V_per_m2": 2.79, "asymmetry": 0.05, "isotope": "2H", "quadrupole_coupling_size_MHz": 0.193, "highest_NQR_line_MHz": 0.147}, "H2": {"Vzz_1e21_V_per_m2": 2.76, "asymmetry": 0.04, "isotope": "2H", "quadrupole_coupling_size_MHz": 0.191, "highest_NQR_line_MHz": 0.145}, "H3": {"Vzz_1e21_V_per_m2": 2.73, "asymmetry": 0.03, "isotope": "2H", "quadrupole_coupling_size_MHz": 0.189, "highest_NQR_line_MHz": 0.143}, "H4": {"Vzz_1e21_V_per_m2": 2.73, "asymmetry": 0.03, "isotope": "2H", "quadrupole_coupling_size_MHz": 0.189, "highest_NQR_line_MHz": 0.143}, "H5": {"Vzz_1e21_V_per_m2": 2.72, "asymmetry": 0.03, "isotope": "2H", "quadrupole_coupling_size_MHz": 0.188, "highest_NQR_line_MHz": 0.142}, "H6": {"Vzz_1e21_V_per_m2": 2.77, "asymmetry": 0.03, "isotope": "2H", "quadrupole_coupling_size_MHz": 0.192, "highest_NQR_line_MHz": 0.145}, "H7": {"Vzz_1e21_V_per_m2": 2.74, "asymmetry": 0.03, "isotope": "2H", "quadrupole_coupling_size_MHz": 0.189, "highest_NQR_line_MHz": 0.143}, "H8": {"Vzz_1e21_V_per_m2": 2.69, "asymmetry": 0.08, "isotope": "2H", "quadrupole_coupling_size_MHz": 0.186, "highest_NQR_line_MHz": 0.143}, "H9": {"Vzz_1e21_V_per_m2": 2.76, "asymmetry": 0.03, "isotope": "2H", "quadrupole_coupling_size_MHz": 0.191, "highest_NQR_line_MHz": 0.145}, "H10": {"Vzz_1e21_V_per_m2": 2.84, "asymmetry": 0.04, "isotope": "2H", "quadrupole_coupling_size_MHz": 0.196, "highest_NQR_line_MHz": 0.149}, "H11": {"Vzz_1e21_V_per_m2": 2.87, "asymmetry": 0.02, "isotope": "2H", "quadrupole_coupling_size_MHz": 0.198, "highest_NQR_line_MHz": 0.15}, "H12": {"Vzz_1e21_V_per_m2": 2.84, "asymmetry": 0.02, "isotope": "2H", "quadrupole_coupling_size_MHz": 0.196, "highest_NQR_line_MHz": 0.148}, "H13": {"Vzz_1e21_V_per_m2": 2.73, "asymmetry": 0.04, "isotope": "2H", "quadrupole_coupling_size_MHz": 0.188, "highest_NQR_line_MHz": 0.143}, "H14": {"Vzz_1e21_V_per_m2": 2.82, "asymmetry": 0.04, "isotope": "2H", "quadrupole_coupling_size_MHz": 0.195, "highest_NQR_line_MHz": 0.148}, "H15": {"Vzz_1e21_V_per_m2": 2.79, "asymmetry": 0.03, "isotope": "2H", "quadrupole_coupling_size_MHz": 0.192, "highest_NQR_line_MHz": 0.146}, "H16": {"Vzz_1e21_V_per_m2": 2.79, "asymmetry": 0.03, "isotope": "2H", "quadrupole_coupling_size_MHz": 0.193, "highest_NQR_line_MHz": 0.146}, "H17": {"Vzz_1e21_V_per_m2": 2.65, "asymmetry": 0.1, "isotope": "2H", "quadrupole_coupling_size_MHz": 0.183, "highest_NQR_line_MHz": 0.142}, "H18": {"Vzz_1e21_V_per_m2": 2.8, "asymmetry": 0.05, "isotope": "2H", "quadrupole_coupling_size_MHz": 0.193, "highest_NQR_line_MHz": 0.147}, "H19": {"Vzz_1e21_V_per_m2": 2.8, "asymmetry": 0.03, "isotope": "2H", "quadrupole_coupling_size_MHz": 0.194, "highest_NQR_line_MHz": 0.147}, "H20": {"Vzz_1e21_V_per_m2": 2.75, "asymmetry": 0.05, "isotope": "2H", "quadrupole_coupling_size_MHz": 0.19, "highest_NQR_line_MHz": 0.145}, "Ge": {"Vzz_1e21_V_per_m2": -18.8, "asymmetry": 0.26, "isotope": "73Ge", "quadrupole_coupling_size_MHz": 89.2, "highest_NQR_line_MHz": 14.8}, "C1": {"Vzz_1e21_V_per_m2": -2.13, "asymmetry": 0.65}, "C2": {"Vzz_1e21_V_per_m2": -2.9, "asymmetry": 0.06}, "C3": {"Vzz_1e21_V_per_m2": -2.23, "asymmetry": 0.54}, "C4": {"Vzz_1e21_V_per_m2": 1.2, "asymmetry": 0.25}, "C5": {"Vzz_1e21_V_per_m2": 0.91, "asymmetry": 0.36}, "C6": {"Vzz_1e21_V_per_m2": 3.74, "asymmetry": 0.23}, "C7": {"Vzz_1e21_V_per_m2": 0.94, "asymmetry": 0.19}, "C8": {"Vzz_1e21_V_per_m2": 0.8, "asymmetry": 0.09}, "C9": {"Vzz_1e21_V_per_m2": 3.94, "asymmetry": 0.37}, "C10": {"Vzz_1e21_V_per_m2": 0.83, "asymmetry": 0.25}, "C11": {"Vzz_1e21_V_per_m2": 1.28, "asymmetry": 0.47}, "Cl1": {"Vzz_1e21_V_per_m2": 16.0, "asymmetry": 0.15, "Vzz_axis": "towards a neighbouring Ge", "isotope": "35Cl", "quadrupole_coupling_size_MHz": 31.6, "highest_NQR_line_MHz": 15.9}, "Cl2": {"Vzz_1e21_V_per_m2": 15.6, "asymmetry": 0.2, "Vzz_axis": "towards a neighbouring Ge", "isotope": "35Cl", "quadrupole_coupling_size_MHz": 30.8, "highest_NQR_line_MHz": 15.5}}}, "structure": {"cell": {"a": 13.919, "b": 9.238, "c": 11.288, "beta": 106.16}, "sites": [["N", "4a", 0.0001, 0.0071, 0.0018], ["N", "4a", 0.1411, 0.0328, 0.1411], ["H", "4a", 0.1303, 0.3963, 0.0916], ["H", "4a", 0.1621, 0.1149, 0.8579], ["H", "4a", 0.169, 0.0743, 0.3877], ["H", "4a", 0.1686, 0.3252, 0.2424], ["H", "4a", 0.2427, 0.2978, 0.1393], ["H", "4a", 0.2567, 0.4188, 0.863], ["H", "4a", 0.2776, 0.0361, 0.9362], ["H", "4a", 0.2747, 0.1087, 0.2482], ["H", "4a", 0.2687, 0.2183, 0.7222], ["H", "4a", 0.3065, 0.0994, 0.6195], ["H", "4a", 0.2986, 0.403, 0.3991], ["H", "4a", 0.3127, 0.4673, 0.018], ["H", "4a", 0.3733, 0.1042, 0.7772], ["H", "4a", 0.365, 0.4048, 0.7136], ["H", "4a", 0.389, 0.2138, 0.4866], ["H", "4a", 0.4258, 0.4278, 0.2523], ["H", "4a", 0.4256, 0.3226, 0.9302], ["H", "4a", 0.4214, 0.2492, 0.3487], ["H", "4a", 0.4964, 0.4095, 0.7715], ["H", "4a", 0.4923, 0.1266, 0.4566], ["Ge", "4a", 0.0868, 0.2875, 0.6277], ["C", "4a", 0.0195, 0.1547, 0.0123], ["C", "4a", 0.0739, 0.0677, 0.5818], ["C", "4a", 0.1092, 0.1704, 0.0998], ["C", "4a", 0.166, 0.304, 0.1464], ["C", "4a", 0.2085, 0.0182, 0.8632], ["C", "4a", 0.2335, -0.0074, 0.742], ["C", "4a", 0.2988, 0.1113, 0.7124], ["C", "4a", 0.3157, 0.4841, 0.9235], ["C", "4a", 0.4164, 0.4373, 0.9088], ["C", "4a", 0.4272, 0.4588, 0.7793], ["C", "4a", 0.4516, 0.2287, 0.447], ["Cl", "4a", 0.0819, 0.3577, 0.4295], ["Cl", "4a", 0.4194, 0.1734, 0.1128]], "relaxed_in": "r²SCAN+rVV10", "starting_structure": "a measured one from the Crystallography Open Database"}, "ground_state": {"method": "r²SCAN+rVV10", "program": "dft", "energy_above_hull_meV_per_atom": 133, "magnetic_order": "none"}, "notes_on_the_results": {"notes": ["By Löwdin's projections, Cl1's p orbital along the axis of Vzz holds 1.61 electrons, and the two across it 1.93 each on average; Cl2's p orbital along the axis of Vzz holds 1.62 electrons, and the two across it 1.93 each on average. These counts move charge from anions to cations, so they compare only between sites with like neighbours, and to about 0.03 electron. In our tests such counts followed large changes of a gradient, but not always those of about 10%."]}, "run_times": {"this_property": ["r²SCAN+rVV10 single point with electric field gradients (72 atoms, 72 k-points): 37 s on 16 vCPUs (AMD EPYC).", "r²SCAN+rVV10 single point (72 atoms, 72 k-points): 53 s on 16 vCPUs (AMD EPYC).", "Together these used 24 vCPU-minutes."]}}